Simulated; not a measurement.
{"formula": "CoBr2", "space_group": "P-3m1", "property": "the band gap in LAK, TASK, mTASK or HLE17, semilocal stand-ins for a hybrid", "method": {"name": "a meta-GGA made for gaps, starting from the crystal as relaxed in r²SCAN+U+rVV10 (U = 2.3 eV on Co)", "program": "VASP 6.6.1", "settings": {"functional": "TASK"}, "run_in": "TASK", "in_general": "Each meta-GGA is self-consistent on the ground state's structure and magnetic order, without spin–orbit coupling. Against measured gaps, our mean signed errors for s–p semiconductors and for insulators over 4.5 eV were: TASK +0.1 and −0.5 eV, mTASK +0.4 and +0.5, LAK −0.2 and −2.4, HLE17 −0.3 and −1.7, and r²SCAN −0.6 and −2.5. All were low for oxides with empty d shells, and TASK averaged −0.7 in oxides and fluorides. VASP gives the levels, and our own scripts find the band edges. Any check in GPAW calls Libxc through a wrapper of our own for LAK and HLE17, and makes some of its PAW files afresh."}, "values": {"band_gap_in_TASK_in_eV": 1.21, "excess_of_the_least_direct_gap_over_the_band_gap_in_TASK_in_eV": 0.06}, "structure": {"cell": {"a": 3.745, "c": 6.101}, "sites": [["Co", "1a", 0, 0, 0], ["Br", "2d", "1/3", "2/3", 0.2356]], "relaxed_in": "r²SCAN+U+rVV10 (U = 2.3 eV on Co)", "starting_structure": "a calculated one from the Materials Project"}, "notes_on_the_results": {"notes": ["Band gap in TASK, by VASP, on the structure and in the magnetic order that r²SCAN+U+rVV10 gave: 1.21 eV, indirect. The least direct gap is 1.27 eV. That is in the zone of the magnetic cell, which is twice as large as the crystal's primitive cell and folds its bands. It has no U, but was started by a run in r²SCAN with one, in the ground state's filling of the d orbitals, and kept that filling.", "Band gap in r²SCAN+U+rVV10 itself, by our DFT code in the ground state: 2.66 eV, direct.", "Moments within atomic spheres in TASK: Co 2.66 μB (r²SCAN+U+rVV10 has 2.66)."]}, "run_times": {"this_calculation": ["VASP, TASK ground state and band-edge search, including its r²SCAN+U start (6 atoms, 72 k-points, spin-polarised): 3.2 min on 16 vCPUs (AMD EPYC)."]}}